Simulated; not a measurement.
{"formula": "Li2MnI4", "space_group": "I-42m", "property": "Bader charges", "method": {"name": "r²SCAN+U+rVV10 (U = 1.7 eV on Mn), with Bader's analysis of the density", "program": "our DFT code", "known_error": "In our tests on over 100 crystals, our DFT code's and VASP's mean charges of an element differed by 0.01 e in the median, and by about 0.3 e at most, in perchlorates, where our DFT code's match a calculation with all the electrons."}, "notes": ["A Bader charge is not an oxidation state: in a salt it's usually smaller, and in an alloy it also counts how the atoms share the space.", "Our own script averages the atoms' charges, and gives any maximum of the density on a bond between two like atoms of a non-metal or metalloid to those atoms.", "The values leave out spin–orbit coupling.", "The remaining notes are on the crystal's structure and ground state.", "In our tests on five chlorides and bromides, the gap in r²SCAN with a U was up to 1.5 eV too narrow.", "With spin–orbit coupling a gap in r²SCAN+U+rVV10 is usually too narrow, so it needn't be nearer the real one than the gap without.", "r²SCAN+U+rVV10 can choose the wrong magnetic order, or give one to a crystal that really has none."], "caution": "The crystal's structure or ground state is in some doubt; see the notes after the results.", "structure": {"cell": {"a": 6.868, "c": 10.464}, "sites": [["Li", "4c", 0, 0.5, 0], ["Mn", "2a", 0, 0, 0], ["I", "8i", 0.2416, 0.2416, 0.132]], "relaxed_in": "r²SCAN+U+rVV10 (U = 1.7 eV on Mn)", "starting_structure": "a calculated one from the Alexandria database"}, "values": {"mean_charges_e": {"Li": 0.9, "Mn": 1.14, "I": -0.73}, "mean_basin_volumes_Å3": {"Li": 4.2, "Mn": 16.0, "I": 55.6}}, "ground_state": {"method": "r²SCAN+U+rVV10", "program": "our DFT code", "energy_above_hull_meV_per_atom": 53, "magnetic_order": "antiferromagnetic"}, "notes_on_the_results": {"notes": ["The remaining notes are on the crystal's structure and ground state.", "The crystal's relaxation moved far from the starting structure.", "Another structure of this formula, one built by analogy in space group Cmmm, lies 52 meV per atom below the crystal."]}, "run_times": {"this_property": ["Our DFT code, r²SCAN+U+rVV10 single point with Bader charges (14 atoms, 100 k-points, spin-polarised): 51 s on 16 vCPUs (Intel Xeon)."]}}